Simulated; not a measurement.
{"formula": "K4Re2OCl10", "space_group": "I4/mmm", "property": "magnetic ground state among collinear orders", "method": {"name": "r²SCAN+rVV10", "program": "dft", "known_error": "On insulators without a U in our tests, it told rightly whether a magnet has a net moment or is an antiferromagnet in 124 of 135, missed measured ordered moments by 0.4 μB on average, and gave an order to 9 of 22 that really have none. Its competing phases and elements may have used one too. Put on one zero, their energies agreed within 0.13 meV per atom in nine of ten, but about one magnetic run in fifty ended in another state."}, "notes": ["The moments are spins alone, and a site's is that within a sphere whose radius is about 0.4 of its atom's shortest bond. That holds only a third to three quarters of a 4d or 5d ion's spin.", "A label such as Cl1 counts that element's sites, in the structure's order.", "The values with spin–orbit coupling rest on a further run, with no atom moved and the spins started along c. All the others leave it out.", "Without a U, the gap in r²SCAN+rVV10 of a compound with moments on an open d shell can be several times too narrow.", "With spin–orbit coupling a gap in r²SCAN+rVV10 is usually too narrow, so it needn't be nearer the real one than the gap without.", "The magnetic orders were compared without spin–orbit coupling, which is strong on Re, and can change which is lowest."], "caution": "Some of these results are doubtful; see the notes after them.", "structure": {"cell": {"a": 6.945, "c": 17.648}, "sites": [["K", "4c", 0, 0.5, 0], ["K", "4d", 0, 0.5, 0.25], ["Re", "4e", 0, 0, 0.1063], ["O", "2a", 0, 0, 0], ["Cl", "4e", 0, 0, 0.2422], ["Cl", "16m", 0.2424, 0.2424, 0.112]], "relaxed_in": "r²SCAN+rVV10", "starting_structure": "a calculated one from the Materials Project"}, "values": {"magnetic_order": "antiferromagnetic", "kind_of_order_is_decided_in_this_method": true, "net_moment_μB_per_formula_unit": 0.0, "site_moments_μB": {"Re": [1.05, -1.05], "Cl1": [0.03, -0.03], "Cl2": [0.03, -0.03]}, "with_spin_orbit": {"sizes_of_spin_moments_μB": {"Re": 1.02}}, "without_it_on_the_same_k_points": {"sizes_of_spin_moments_μB": {"Re": 1.05}}, "list_of_orders": [{"order": "the ground state's order (spins opposed in all of the Re–Re pairs at 3.65 Å, all at 6.97 Å and half at 7.09 Å)", "energy_meV_per_magnetic_atom": -264}, {"order": "spins opposed in all of the Re–Re pairs at 3.65 Å, half at 6.97 Å and half at 7.09 Å", "energy_meV_per_magnetic_atom": -261}, {"order": "spins opposed in all of the Re–Re pairs at 3.65 Å, none at 6.97 Å and all at 7.09 Å", "energy_meV_per_magnetic_atom": -258}, {"order": "spins opposed in all of the Re–Re pairs at 3.65 Å, none at 6.97 Å and none at 7.09 Å", "energy_meV_per_magnetic_atom": -256}, {"order": "parallel spins (0.4 μB on Re)", "energy_meV_per_magnetic_atom": 0}]}, "ground_state": {"method": "r²SCAN+rVV10", "program": "dft", "energy_above_hull_meV_per_atom": 16}, "notes_on_the_results": {"notes": ["By their coarse meshes of k-points, the list's energies can be several meV off.", "Spins are opposed in all of the Re–Re pairs at 3.75 Å. The pairs that O bridges at over 140° are Re–O–Re at 3.75 Å (180°), all opposed.", "This is the lowest state found from ten collinear starts. The list's distances and energies, per Re, are from rougher runs with fewer k-points, on the structure relaxed from parallel spins. With the two compared states relaxed and with the full k-points, this state lies 299 meV per Re below parallel spins. The list leaves out further states, from −9.1 up.", "The ground state's band edges weren't searched for again with spin–orbit coupling, so its gap with that may be too wide."]}}